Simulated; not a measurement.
{"formula": "Pb2NiTeO6", "space_group": "Fm-3m", "property": "refractive index and optical absorption", "method": {"name": "r²SCAN+U by independent particles, moved to HSE06's gap, without excitons, local fields, phonons or spin–orbit coupling", "program": "dft", "known_error": "We have no test on magnets, and in our tests on 54 other crystals with direct gaps over 1.2 eV, it missed the refractive index measured below the gap by 3% on average."}, "notes": ["The onsets share the error of HSE06's gap. In our tests on 44 magnetic insulators of 3d metals, HSE06 missed the measured gap, mostly an edge of absorption, by 0.7 eV on average, and was usually too wide.", "The remaining notes are on the crystal's structure and ground state.", "In our tests on oxides of divalent Mn or Ni, the gap in r²SCAN with a U was mostly too narrow, by up to 1.8 eV.", "r²SCAN+U can choose the wrong magnetic order, or give one to a crystal that really has none."], "caution": "Some of these results are doubtful; see the notes after them.", "structure": {"cell": {"a": 7.974}, "sites": [["Pb", "8c", 0.25, 0.25, 0.25], ["Ni", "4a", 0, 0, 0], ["Te", "4b", 0.5, 0.5, 0.5], ["O", "24e", 0.2589, 0, 0]], "relaxed_in": "r²SCAN+U (U = 2.4 eV on Ni)", "starting_structure": "a calculated one from the Open Quantum Materials Database"}, "values": {"refractive_index_at_long_wavelengths": 2.29, "electronic_permittivity": 5.24, "refractive_index_at_589_nm": 2.36, "abbe_number": 25, "onset_of_direct_absorption_at_1_per_μm_eV": 4.29, "onset_above_band_gap_eV": 0.8, "onset_of_direct_absorption_at_10_per_μm_eV": 4.62, "direct_absorption_at_589_nm_per_μm": 0, "efficiency_of_an_ideal_solar_cell_0.5_μm_thick_by_direct_absorption_percent": 0.0}, "ground_state": {"method": "r²SCAN+U", "program": "dft", "energy_above_hull_meV_per_atom": 53, "magnetic_order": "antiferromagnetic"}, "notes_on_the_results": {"notes": ["Every transition is moved up by 0.81 eV, which makes the least direct gap 3.49 eV, as in HSE06. That is also its band gap.", "The transition across r²SCAN+U's least direct gap is forbidden or nearly so: its Kane energy 2|p|²/m is under 0.01 eV. The first transition at that point whose mean Kane energy is 1 eV or more lies 0.80 eV higher.", "Direct absorption that is under 1 per μm, but can still matter in a thick piece, begins at the least direct gap of 3.49 eV.", "Some polarisation reaches 1 per μm at 4.29 eV, and at 4.42 eV all of them do, a spread of 0.14 eV.", "Up to 10 eV, the mean ε₂, smoothed by 0.1 eV, has peaks of 9.4 at 6.4 eV and 9.3 at 7.0 eV.", "In a magnet one shift for all transitions is crude, and those within an ion's own shell, which colour many such crystals, are missing. Its magnetic order, with its orbitals, has less symmetry than the given structure, and so adds to any difference between polarisations. Domains, or warmth, would average that part out. If p, d or f levels of Pb and Te form a band edge, spin–orbit coupling mixes them, which can brighten a weak or forbidden transition, though not one that parity forbids, and can shrink the spread between polarisations.", "The order of its spins splits polarisations that the given structure makes alike, so the spread of the onsets is unsure, and the birefringence may owe something to that order."]}, "run_times": {"this_property": ["HSE06 single point with band energies (20 atoms, 32 k-points, bands at 2 k-points, spin-polarised): 76 s on 16 vCPUs (Intel Xeon).", "r²SCAN+U single point with independent-particle optics (20 atoms, 150 k-points, 75-point k-mesh for the optics, 165 bands, k·p interpolation between the k-points, spin-polarised): 47 s on 16 vCPUs (Intel Xeon).", "r²SCAN+U single point with independent-particle optics (20 atoms, 150 k-points, 1 k-point for the optics, 41 empty bands, spin-polarised): 37 s on 16 vCPUs (Intel Xeon).", "Together these used 43 vCPU-minutes."]}}